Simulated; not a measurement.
{"formula": "Ti3Fe8Si", "space_group": "R3m", "property": "electric field gradients and quadrupole couplings", "method": {"name": "r²SCAN", "program": "dft", "known_error": "In our tests on 74 crystals, none a known magnet or with a U, 83 quadrupole couplings lay typically 10% from the measured ones, but small ones can be far off, and in four salts with nearly degenerate d orbitals Fe's Mössbauer splittings were mostly 1.6 to 3 times too large."}, "notes": ["The gradients are for atoms at rest. Vzz is the tensor's principal value of largest size. A coupling is the size of eQVzz/h, for the isotope's tabulated quadrupole moment Q (Stone, IAEA, INDC(NDS)-0833, 2021). A site's number counts its element's sites in the structure's order.", "The gradients are those of the magnetic state, whose order, uneven filling of the orbitals or slight distortion can give a site a gradient or an asymmetry that the structure's symmetry forbids. Where it makes a site's atoms differ, the largest is given. An NQR line leaves out the hyperfine field of that order, which would split it.", "The remaining notes are on the crystal's structure and ground state.", "r²SCAN puts the magnetic metals Cr, Fe and Co too low in energy beside many of their compounds, so one that has been made can seem unstable, most of all where that element is among its competing phases.", "r²SCAN can give a metal moments that are too large, or that the real one lacks, and can choose the wrong order."], "caution": "Some of these results are doubtful; see the notes after them.", "structure": {"cell": {"a": 4.789, "c": 23.46}, "sites": [["Ti", "3a", 0, 0, 0], ["Ti", "3a", 0, 0, 0.1277], ["Ti", "3a", 0, 0, 0.506], ["Fe", "3a", 0, 0, 0.3145], ["Fe", "3a", 0, 0, 0.8147], ["Fe", "9b", 0.1672, 0.8328, 0.3975], ["Fe", "9b", 0.1669, 0.8331, 0.8986], ["Si", "3a", 0, 0, 0.6285]], "relaxed_in": "r²SCAN", "starting_structure": "a guess, made by putting other elements into a known structure and scaling its cell"}, "values": {"sites": {"Ti1": {"Vzz_1e21_V_per_m2": -1.07, "asymmetry": 0.0, "Vzz_axis": "along c (towards a neighbouring Ti)", "isotope": "49Ti", "quadrupole_coupling_size_MHz": 6.41, "highest_NQR_line_MHz": 1.37}, "Ti2": {"Vzz_1e21_V_per_m2": -0.22, "asymmetry": 0.0, "Vzz_axis": "along c (towards a neighbouring Ti)", "isotope": "49Ti", "quadrupole_coupling_size_MHz": 1.31, "highest_NQR_line_MHz": 0.28}, "Ti3": {"Vzz_1e21_V_per_m2": 1.27, "asymmetry": 0.0, "Vzz_axis": "along c (towards a neighbouring Si)", "isotope": "49Ti", "quadrupole_coupling_size_MHz": 7.57, "highest_NQR_line_MHz": 1.62}, "Fe1": {"Vzz_1e21_V_per_m2": -8.32, "asymmetry": 0.0}, "Fe2": {"Vzz_1e21_V_per_m2": -7.11, "asymmetry": 0.0}, "Fe3": {"Vzz_1e21_V_per_m2": -7.93, "asymmetry": 0.12}, "Fe4": {"Vzz_1e21_V_per_m2": -8.03, "asymmetry": 0.22}, "Si": {"Vzz_1e21_V_per_m2": -0.38, "asymmetry": 0.0}}}, "ground_state": {"method": "r²SCAN", "program": "dft", "energy_above_hull_meV_per_atom": 126, "magnetic_order": "ferrimagnetic"}, "notes_on_the_results": {"notes": ["At Fe1, Fe2, Fe3, Fe4 and Si, a coarser mesh of k-points may change the gradient by up to a quarter, or by 0.04 × 10²¹ V/m² where it is small."]}, "run_times": {"this_property": ["r²SCAN single point with electric field gradients, 2 runs (12 atoms, spin-polarised): 54 s (784 k-points) and 77 s (1,323 k-points) on 16 vCPUs (AMD EPYC)."]}}